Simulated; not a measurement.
{"formula": "CoRuS2", "space_group": "P-4m2", "property": "electric field gradients and quadrupole couplings", "method": {"name": "r²SCAN+rVV10", "program": "dft", "known_error": "In our tests on 74 crystals, 83 quadrupole couplings of various elements lay typically 10% from the measured ones, and within 25% four times in five, though small ones can be far off."}, "notes": ["The gradients are for atoms at rest. Vzz is the tensor's principal value of largest size. A coupling is the size of eQVzz/h, for the isotope's tabulated quadrupole moment Q (Stone, IAEA, INDC(NDS)-0833, 2021).", "The remaining notes are on the crystal's structure and ground state.", "r²SCAN puts the magnetic metals Cr, Fe and Co too low in energy beside many of their compounds, so this crystal's energy above the hull may be too high."], "caution": "Some of these results are doubtful; see the notes after them.", "values": {"sites": {"Co": {"Vzz_1e21_V_per_m2": -0.49, "asymmetry": 0.0, "Vzz_axis": "along c", "isotope": "59Co", "quadrupole_coupling_size_MHz": 5.01, "highest_NQR_line_MHz": 1.07}, "Ru": {"Vzz_1e21_V_per_m2": 0.78, "asymmetry": 0.0, "isotope": "101Ru", "quadrupole_coupling_size_MHz": 8.68, "highest_NQR_line_MHz": 2.6}, "S": {"Vzz_1e21_V_per_m2": -4.71, "asymmetry": 0.05, "isotope": "33S", "quadrupole_coupling_size_MHz": 7.91, "highest_NQR_line_MHz": 3.96}}}, "structure": {"cell": {"a": 3.681, "c": 4.961}, "sites": [["Co", "1a", 0, 0, 0], ["Ru", "1b", 0.5, 0.5, 0], ["S", "2g", 0, 0.5, 0.2556]], "relaxed_in": "r²SCAN+rVV10", "starting_structure": "a calculated one from the Alexandria database"}, "ground_state": {"method": "r²SCAN+rVV10", "program": "dft", "energy_above_hull_meV_per_atom": 189, "magnetic_order": "none"}, "notes_on_the_results": {"notes": ["By Löwdin's projections, Co's d orbitals hold 7.98 electrons, and dxy + dx²−y² − (dxz + dyz)/2 − dz² is −0.17, with z along the axis of Vzz. These counts move charge from anions to cations, so they compare only between sites with like neighbours, and to about 0.03 electron. A positive imbalance makes Vzz more positive, but uneven p orbitals, which aren't counted, often outweigh it.", "At Ru and S, a coarser mesh of k-points may change the gradient by up to a quarter, or by 0.04 × 10²¹ V/m² where it is small."]}, "run_times": {"this_property": ["r²SCAN+rVV10 single point with electric field gradients, 2 runs (4 atoms): 9 s (5,632 k-points) and 23 s (14,400 k-points) on 16 vCPUs (AMD EPYC).", "r²SCAN+rVV10 single point (4 atoms, 3,042 k-points): 26 s on 4 vCPUs (AMD EPYC).", "Together these used 10 vCPU-minutes."]}}